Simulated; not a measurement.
{"fragment": "Ni(cyclo[C(CHCH3)CHCHCHCH])", "formula": "NiC7H8", "face": "NiSi(111)", "about": "Part of a network of reactions for the thermal atomic layer deposition of NiSi on itself. The slab was cut from the crystal at rev-vdW-DF2's lattice (a = 5.156, b = 3.364, c = 5.600 Å), and is 8.2 Å thick, with its lowest 57% of atoms held and Ni and Si outermost. In rev-vdW-DF2 it had the lowest surface energy, by only 1 to 3%, of 39 endings of 9 low-index faces that aren't polar, each in its smallest cell, at chemical potentials midway between those of the film's equilibria with its two neighbouring solids. In rev-vdW-DF2's tests of this slab with Cl, CO and an adatom, a finer k-mesh than the energies' moved an energy of adsorption by up to 0.01 eV (0.8%), a wider cell (where the site was the same) by 0.009 eV (0.7%), and more held layers by 0.03 eV (2.3%), where the percentages are of those energies' mean size.", "method": "Plane-wave PAW DFT. rev-vdW-DF2 made the structures and vibrations, from starts that learned potentials proposed, and r²SCAN+rVV10, optB88-vdW and RPBE are single points on those structures. optB88-vdW is close kin to rev-vdW-DF2, so their agreement shows little, and RPBE has no dispersion, so it binds large fragments too weakly. A star marks what is adsorbed. Each fragment is alone in its cell on a clean face, where a film that grows is crowded and rough. Energies are electronic, with no zero-point energy unless they say so. The slab is Ni42Si48, with its lowest 51 atoms held, in a cell of 1.16 nm² by 25 Å, with a dipole correction. Its k-mesh is 2×2 shifted for structures and 3×3 shifted for energies, which are extrapolated from a Gaussian smearing of 0.2 eV. Each energy had a search for lower electronic states. rev-vdW-DF2's also tested for a magnet, and the other methods have spin only where it found one. Free molecules and solids were relaxed in rev-vdW-DF2 too, in cells and meshes of their own, and each method has one cutoff for them and the slab. Atoms count as bonded within 1.22 times the sum of their covalent radii plus 0.1 Å, and hollows of different stacking aren't told apart. Wavenumbers are with the slab held still, so by the reduced mass the stretch of a bond to one of its atoms is too low, by up to about half where that atom is much the lighter.", "search": "The learned potential PET-MAD relaxed 112 starts, which were made by docking it at random sites. It then tried 96 changes to the lowest. Another learned potential relaxed 144 more starts. DFT relaxed 5 of the proposed structures.", "known_errors": ["Against 9 binding energies of H, O and small molecules on Ru, Rh and Ir, derived from measurements, the mean absolute error was 0.33 eV (29% of the mean size) in rev-vdW-DF2, 0.49 (43%) in r²SCAN+rVV10, 0.33 (29%) in optB88-vdW and 0.29 (25%) in RPBE. In rev-vdW-DF2, all of them were too strong. RPBE's error is mostly that of NH₃ and two alkanes, which it binds too weakly or not at all. In rev-vdW-DF2, 7 differences between them of over 0.2 eV (0.61 on average) were 25% off, and 100% had the right sign. So rev-vdW-DF2 missed our pass mark (0.2 eV and 25%, with differences under 50% off and 85% right in sign). Trends between faces are barely tested. No measured case had a halogen, a precursor or a large ligand, or was on Mo or a compound.", "In all 26 whole reactions that were checked against tabulated enthalpies (of metal halides, carbonyls and RuO₄), all four methods put the way from the gaseous precursor to the film too far uphill, by a mean 1.6 to 1.9 eV a molecule (47% to 57% of the mean size). Their spread doesn't show this error, and how it's shared among the steps is unknown.", "A random 75 early fragments were searched again, about three times as hard and from another seed. In rev-vdW-DF2 that found a state over 0.1 eV lower (3% of a mean formation energy) in 6 of them, by at most 0.8 eV. The larger ones among them had had about 50 to 65 starts on PET-MAD, where later ones have 112."], "first_starts_that_became_something_else_on_PET-MAD": {"Ni([CH3][CH]1[C]2[CH][CH][CH][CH]21)*": 1}, "formation_energy_eV": {"reaction": "Ni(solid) + 7 CH4(g) → Ni(cyclo[C(CHCH3)CHCHCHCH])* + 10 H2(g)", "rev-vdW-DF2": 4.92, "r²SCAN+rVV10": 5.59, "optB88-vdW": 4.91, "RPBE": 6.96, "range": "2.05 eV, 37% of their mean size (0.68 eV without RPBE)", "signs": "agree"}, "in_rev-vdW-DF2": {"bonded": "Ni to 1 Ni and 3 Si; C to 1 Si", "bonds_to_the_slab_Å": {"Ni1–Si(s)": [2.31, 2.32, 2.33], "Ni1–Ni(s)": [2.54], "C6–Si(s)": [1.97]}, "own_bonds_Å": {"C2–C6": 1.53, "Ni1–C8": 2.24, "C6–C8": 1.5, "Ni1–C9": 2.19, "C8–C9": 1.44, "Ni1–C11": 2.12, "C9–C11": 1.42, "Ni1–C13": 2.08, "C11–C13": 1.44, "Ni1–C15": 2.14, "C8–C15": 1.44, "C13–C15": 1.43}, "bader_charge_e": -0.8, "bader_charges_e": {"Ni1": -0.09, "C2": 0.03, "C6": -0.53, "C8": -0.07, "C9": -0.1, "C11": -0.1, "C13": -0.1, "C15": -0.12}, "work_function_eV": {"clean": 4.92, "with_it": 4.22}, "d_band_centre_of_the_bonded_atoms_when_clean_eV": -1.9, "largest_move_of_a_slab_atom_Å": 0.24, "poses_and_their_eV_above_it_on_the_structures_mesh": [["Ni to 1 Ni and 3 Si; C to 1 Si", 0.0], ["Ni to 1 Ni and 3 Si; C to 1 Si", 0.02], ["Ni to 1 Ni and 3 Si; C to 1 Si", 0.1], ["Ni to 2 Ni and 3 Si; C to 1 Si; C to 1 Ni", 0.11], ["Ni to 2 Ni and 3 Si; C to 1 Si (×2)", 0.49]], "structure_Å": "Ni1 0.00 0.00 1.04; C2 -4.15 0.44 2.61; H3 -3.95 1.45 2.21; H4 -4.06 0.49 3.71; H5 -5.19 0.19 2.35; C6 -3.18 -0.60 2.03; H7 -3.47 -1.60 2.37; C8 -1.74 -0.36 2.40; C9 -1.12 0.90 2.70; H10 -1.60 1.87 2.67; C11 0.25 0.67 3.03; H12 0.97 1.43 3.32; C13 0.50 -0.74 2.91; H14 1.44 -1.25 3.13; C15 -0.72 -1.37 2.52; H16 -0.87 -2.44 2.37; Si(s) -0.93 -1.37 -0.59; Ni(s) -1.72 0.94 -0.58; Si(s) 0.39 1.80 -0.35; Si(s) 1.94 -0.43 -0.16; Si(s) -3.26 -0.67 0.06"}, "run_times": ["a search for a fragment's poses with the learned potential PET-MAD (106 atoms): 1,194 s on 16 vCPUs (AMD EPYC).", "relaxations with a learned potential, and not DFT (106 atoms): 29 s on one shared H100.", "rev-vdW-DF2 relaxation of a slab, 6 runs (90 to 106 atoms): 40 to 216 s each on 16 vCPUs (AMD EPYC).", "rev-vdW-DF2 single point on a slab, with a search for lower electronic states, 3 runs (90 to 106 atoms): 27 to 461 s each on 16 vCPUs (AMD EPYC).", "r²SCAN+rVV10 single point on a slab, with a search for lower electronic states, 2 runs (90 to 106 atoms): 126 to 254 s each on 16 vCPUs (AMD EPYC).", "optB88-vdW single point on a slab, with a search for lower electronic states, 2 runs (90 to 106 atoms): 44 to 101 s each on 16 vCPUs (AMD EPYC).", "RPBE single point on a slab, with a search for lower electronic states, 2 runs (90 to 106 atoms): 29 to 77 s each on 16 vCPUs (AMD EPYC).", "rev-vdW-DF2 force constants of an adsorbate by finite differences in the DFT code, 3 runs (106 atoms): 709 to 829 s each on 16 vCPUs (AMD EPYC, Intel Xeon)."]}